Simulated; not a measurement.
{"formula": "SrNiF4", "space_group": "P2_1/c", "property": "magnetic ordering temperature, exchange couplings and magnons", "method": {"name": "r²SCAN+U (U = 2.4 eV on Ni) fit to collinear orders' energies, with a classical Monte Carlo", "program": "The DFT code and UppASD 6.0.2", "known_error": "On oxides and fluorides with a U it was mostly too low, and came within a quarter of the measured ordering temperature for 7 of 9 in our first test but only 1 of 11 in a second, where it gave 0.1 to 2 times the measured one, and it was far too high for a ferromagnetic iodide."}, "notes": ["These values belong to the calculated collinear order, which may well not be the real one, and another order would have others.", "The couplings are from the energies of collinear orders, with the relaxed crystal held. 16 runs were made, in cells of up to 48 atoms. The k-meshes have 12 to 24 points.", "The Curie–Weiss temperature is much rougher than an ordering temperature, and can have the wrong sign where couplings compete.", "A coupling's neighbours are the number of such pairs that an atom of its first site has, on average.", "With the same couplings, quantum spins S would have mean-field and Curie–Weiss temperatures (S + 1)/S times as large as these classical ones.", "With a U the couplings and magnons may still be too strong. Classical spins order too low, which can hide that in the temperature.", "The remaining notes are on the crystal's structure and ground state.", "In our tests on five chlorides and bromides, the gap in r²SCAN with a U was up to 1.5 eV too narrow. We have tested no fluoride, whose gap may be several eV too narrow.", "r²SCAN+U can choose the wrong magnetic order, or give one to a crystal that really has none."], "caution": "Some of these results are doubtful; see the notes after them.", "structure": {"cell": {"a": 7.529, "b": 5.588, "c": 7.938, "beta": 102.33}, "sites": [["Sr", "4e", 0.1824, 0.2285, 0.4104], ["Ni", "4e", 0.3289, 0.7256, 0.2029], ["F", "4e", 0.1066, 0.5148, 0.1664], ["F", "4e", 0.1626, -0.0002, 0.1384], ["F", "4e", 0.3287, 0.6735, 0.9501], ["F", "4e", 0.4393, 0.0981, 0.7772]], "relaxed_in": "r²SCAN+U (U = 2.4 eV on Ni)", "starting_structure": "a calculated one from the Alexandria database"}, "values": {"neel_temperature_K": 30, "mean_field_temperature_K": 84, "curie_weiss_temperature_K": -85, "model_keeps_the_order": true, "magnon_bandwidth_meV": 22, "fastest_magnon_speed_km_per_s": 11, "mean_spins_with_what_they_induce_μB": {"Ni": 2.0}, "chief_couplings": [{"pair": "Ni–Ni", "distance_Å": 3.77, "neighbours": 2, "spins": "opposed", "J_meV": -2.7}, {"pair": "Ni–Ni", "distance_Å": 3.98, "neighbours": 2, "spins": "opposed", "J_meV": -8.2}, {"pair": "Ni–Ni", "distance_Å": 5.48, "neighbours": 1, "spins": "parallel", "J_meV": -0.09}, {"pair": "Ni–Ni", "distance_Å": 5.48, "neighbours": 1, "spins": "parallel", "J_meV": -0.02}, {"pair": "Ni–Ni", "distance_Å": 5.59, "neighbours": 2, "spins": "parallel", "J_meV": -0.04}, {"pair": "Ni–Ni", "distance_Å": 5.75, "neighbours": 1, "spins": "parallel", "J_meV": -0.03}]}, "ground_state": {"method": "r²SCAN+U", "program": "dft", "energy_above_hull_meV_per_atom": 20, "magnetic_order": "antiferromagnetic"}, "notes_on_the_results": {"notes": ["They are fitted to E = −Σ J e·e over pairs of unit vectors, so a positive J favours parallel spins. There are 8 couplings, out to 5.9 Å, which take in those of longer bonds. Of the couplings, 2 are too small to tell from none, and taken as none. The fit has no separate term for one bond within that reach, at 5.87 Å, so its coupling is either missing or taken in by others. The fit misses the energies by 0.01 meV per spin, where those energies span 22 meV per spin.", "All of one atom's couplings add up to: Ni +21.6 meV. In such a sum each counts as positive where it favours this order. In the model, parallel spins lie 22 meV per spin above this order, with the structure held.", "In the model this order is stable against every small turn, so no spiral, canting or other order lies lower.", "In one direction its order has next to no stiffness, since its layers or chains are hardly coupled or since couplings cancel, and a lone layer or chain of such spins never quite orders. So the Monte Carlo's figure is only an estimate: the temperature at which the order spreads across the finite sample that was simulated, or across one of its layers. Whether and where the real crystal orders would depend on its anisotropy and on quantum fluctuations, which are left out.", "The magnons are from linear spin-wave theory without anisotropy. The long waves' speed in the slowest direction couldn't be settled.", "The remaining notes are on the crystal's structure and ground state.", "Another structure of this formula, one from the Materials Project in space group Cmc2_1, lies 6 meV per atom below the crystal."]}, "run_times": {"this_property": ["r²SCAN+U single point, 13 runs (spin-polarised): from 14 s (24 atoms, 24 k-points) to 22 s (48 atoms, 12 k-points) on 16 vCPUs (AMD EPYC), summing to 4.0 min.", "r²SCAN+U single point, 3 runs (24 atoms, 24 k-points, spin-polarised): 27 to 62 s each on 4 vCPUs (AMD EPYC), summing to 2.1 min.", "UppASD, classical Heisenberg Monte Carlo temperature scan with the model's ground state and spin waves (4 spins and 18 couplings per cell, supercells of some thousands of spins): 49 s on 16 vCPUs (AMD EPYC).", "Together these used 85 vCPU-minutes."]}}